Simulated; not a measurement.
{"formula": "NaMgF3", "space_group": "Cmcm", "property": "spin–orbit splittings at the band edges", "method": {"name": "r²SCAN with spin–orbit coupling", "program": "dft", "known_error": "In our tests on 11 semiconductors with no atom heavier than tellurium, r²SCAN's split-off energies were typically 5% under the measured ones (in Carrier and Wei, arXiv:cond-mat/0403409), while its gaps are usually too narrow, and its spin splittings have had only one test against measurement (Sakano et al., arXiv:1205.3005)."}, "notes": ["The bands, and so the gap, were made self-consistent with spin–orbit coupling, with no atom moved.", "The crystal has an inversion, which with time reversal keeps every level twofold, so no band's spins are split.", "The remaining notes are on the crystal's structure and ground state.", "A real form can lie above another if it is made at high pressure or temperature. DFT can also misrank two forms, as r²SCAN puts rutile above anatase, and hcp Co above bcc.", "The gap of a halide in r²SCAN is typically 25 to 35% too narrow, by our tests."], "values": {"r²SCAN_gap_without_the_coupling_eV": 7.92, "r²SCAN_gap_with_the_coupling_eV": 7.91, "valence_top_at": "Γ", "conduction_bottom_at": "Γ", "valence_spin_splitting_meV": 0, "valence_spin_splitting_coefficient_α_eV_Å": 0, "conduction_spin_splitting_meV": 0, "conduction_spin_splitting_coefficient_α_eV_Å": 0}, "structure": {"cell": {"a": 2.987, "b": 9.963, "c": 7.326}, "sites": [["Na", "4c", 0, 0.2561, 0.25], ["Mg", "4a", 0, 0, 0], ["F", "4c", 0, 0.9282, 0.25], ["F", "8f", 0, 0.3728, 0.5578]], "relaxed_in": "r²SCAN", "starting_structure": "a calculated one from the Materials Project"}, "ground_state": {"method": "r²SCAN", "program": "dft", "energy_above_hull_meV_per_atom": 28, "magnetic_order": "none"}, "notes_on_the_results": {"notes": ["Without the coupling, neither edge is a threefold level that lies clear of the other bands, so no split-off energy is given.", "The remaining notes are on the crystal's structure and ground state.", "The crystal lies 28 meV per atom above another structure of this formula, a measured one (COD 9010943) in space group Pnma."]}, "run_times": {"this_property": ["r²SCAN+SOC single point with band energies (10 atoms, 96 k-points, with a search for the band edges over many further k-points): 6 s on 16 vCPUs (AMD EPYC)."]}}